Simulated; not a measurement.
{"formula": "TaCoAu", "space_group": "Cmcm", "property": "relaxed structure and formation energy", "method": {"name": "r²SCAN", "program": "our DFT code", "known_error": "On magnetic metals in our tests, it missed measured formation enthalpies by 0.08 eV per atom and volumes by 2% on average. Its competing phases and elements may have used any of our builds. Put on one zero, their energies agreed within 0.13 meV per atom in nine of ten, but about one magnetic run in fifty ended in another state."}, "notes": ["A learned potential took the relaxation's first steps, and DFT finished it. No distortion of lower symmetry was looked for, except any that an order of spins or orbitals brings, so the crystal may be unstable against one.", "The values with spin–orbit coupling rest on a further run, with no atom moved and the spins started along c. All the others leave it out. In our tests on six compounds, our DFT code and VASP differed by 0.01 eV per atom on average in the coupling's effect on the formation energy.", "The hull is built from a list of measured and predicted phases of these elements, in the same method. Most of those were relaxed by a learned potential and then loosely by DFT, which in a few left the potential's cell as it was.", "In our tests the cohesive energies of 22 transition metals missed by 0.4 eV per atom on average, and a compound carries its elements' errors in proportion.", "The states at the Fermi level are averaged over about 0.1 eV.", "The formation energy is relative to bcc Ta, ferromagnetic fcc Co (lower in r²SCAN than its usual form) and fcc Au.", "Our list of phases has no other structure of this formula, so none was compared.", "r²SCAN puts the magnetic metals Cr, Fe and Co too low in energy beside many of their compounds, so one that has been made can seem unstable, most of all where that element is among its competing phases. In our tests, the formation energies of CoSb, Co₂P, Zr₂Co, HfCo₂, FeGe, FeSi and Cr₃Si lay about 0.1 to 0.2 eV per atom above measured ones, but those of Pt's alloys with Cr or Fe (CrPt₃, FePt, FePt₃ and Fe₃Pt) lay about as far below.", "A non-collinear magnetic order, of which none was calculated, may be lower.", "r²SCAN can give a metal moments that are too large, or that the real one lacks, and can choose the wrong order."], "caution": "Some of these results are doubtful; see the notes after them.", "structure": {"cell": {"a": 3.038, "b": 15.619, "c": 3.856}, "sites": [["Ta", "4c", 0, 0.0963, 0.25], ["Co", "4c", 0, 0.4581, 0.25], ["Au", "4c", 0, 0.2954, 0.25]], "relaxed_in": "r²SCAN", "before_relaxation": {"source": "a calculated one from the Alexandria database", "space_group": "Cmcm", "cell": {"a": 3.026, "b": 16.015, "c": 3.862}, "sites": [["Ta", "4c", 0, 0.0891, 0.25], ["Co", "4c", 0, 0.4545, 0.25], ["Au", "4c", 0, 0.2964, 0.25]]}}, "values": {"formation_energy_eV_per_atom": -0.067, "energy_above_hull_meV_per_atom": 71, "cohesive_energy_eV_per_atom": 5.44, "band_gap_eV": 0.0, "states_at_fermi_level_per_eV_per_atom": 0.37, "unenhanced_sommerfeld_coefficient_mJ_per_K2_per_mol_of_atoms": 0.88, "density_g_per_cm3": 15.86, "volume_Å3_per_atom": 15.25, "magnetic_order": "antiferromagnetic", "kind_of_order_is_decided_in_this_method": true, "net_moment_μB_per_formula_unit": 0.0, "formation_energy_with_spin_orbit_eV_per_atom": -0.082, "band_gap_with_spin_orbit_eV": 0.0, "states_at_fermi_level_with_spin_orbit_per_eV_per_atom": 0.38, "dimensions_of_bonding": 3, "is_polar": false, "nearest_neighbours_Å": {"Co–Co": 2.33, "Co–Au": 2.54, "Ta–Co": 2.6}, "neighbours": {"Ta": "6 Co (4 at 2.60 and 2 at 2.64 Å), 5 Au (4 at 2.98 and 1 at 3.11 Å) and 2 Ta at 3.04 Å", "Co": "2 Co at 2.33 Å, 1 Au at 2.54 Å and 6 Ta (4 at 2.60 and 2 at 2.64 Å)", "Au": "1 Co at 2.54 Å, 6 Au (4 at 2.84 and 2 at 3.04 Å) and 5 Ta (4 at 2.98 and 1 at 3.11 Å) [cuboctahedron]"}, "lowest_mixture_of_other_formulas": [{"formula": "TaCo", "space_group": "Pm-3m", "share_of_atoms": 0.667, "formation_energy_eV_per_atom": -0.207, "structure_is_from": "the Materials Project"}, {"formula": "Au", "share_of_atoms": 0.333}], "energy_above_that_mixture_meV_per_atom": 71}, "notes_on_the_results": {"notes": ["In its magnetic order, a distortion strains the crystal by up to 1.1% and shifts atoms by up to 0.05 Å, which is averaged out in the structure that is given."]}, "run_times": {"relaxation_and_ground_state": ["The learned potential PET-OMat, first guess at the structure, which DFT may not use (6 atoms): 9 s on 4 vCPUs (AMD EPYC).", "Our DFT code, r²SCAN single point, 5 runs (6 atoms): from 13 s (480 k-points, light settings) to 41 s (800 k-points, spin-polarised, light settings) on 4 vCPUs (Intel Xeon), summing to 2.1 min.", "Our DFT code, r²SCAN single point, 11 runs (spin-polarised): from 16 s (12 atoms, 240 k-points, light settings) to 66 s (24 atoms, 200 k-points, light settings) on 16 vCPUs (Intel Xeon), summing to 5.5 min.", "Our DFT code, r²SCAN relaxation, 5 runs (spin-polarised): from 18 s to 42 s (both of those: 6 atoms, 432 k-points, 7 steps) on 16 vCPUs (Intel Xeon), summing to 2.8 min.", "Our DFT code, r²SCAN single point with band energies (12 atoms, 648 k-points, bands at 311 k-points, spin-polarised): 83 s on 16 vCPUs (Intel Xeon).", "Our DFT code, r²SCAN single point with density of states (12 atoms, 120 k-points, 960-point k-mesh for the density of states, spin-polarised): 39 s on 16 vCPUs (Intel Xeon).", "Our DFT code, r²SCAN+SOC single point with density of states (12 atoms, 120 k-points, 960-point k-mesh for the density of states): 3.5 min on 16 vCPUs (Intel Xeon).", "Together these used 3.8 vCPU-hours."]}}